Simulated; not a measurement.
{"step": "NH2* → NH* + H*", "covered_by": "NH*, 10 in the cell, or 9.4 a nm²", "face": "Rh(211)", "about": "Part of a network of reactions for the thermal atomic layer deposition of Rh on itself. The slab was cut from the crystal at rev-vdW-DF2's lattice (a = 3.811 Å), and is 8.4 Å thick, with its lowest 50% of atoms held. It has (111) terraces three atoms wide, between (100) steps. In rev-vdW-DF2's tests of this slab with Cl, CO and an adatom, a finer k-mesh than the energies' moved an energy of adsorption by up to 0.02 eV (1.3%), a wider cell (where the site was the same) by 0.006 eV (0.4%), and more held layers by 0.03 eV (1.7%), where the percentages are of those energies' mean size. The clean slab has no moment in rev-vdW-DF2, but r²SCAN+rVV10 has a magnetic state that is 2 meV an atom lower, which isn't used.", "method": "Plane-wave PAW DFT in our DFT code. rev-vdW-DF2 made the structures and vibrations, from starts that learned potentials proposed, and r²SCAN+rVV10, optB88-vdW and RPBE are single points on those structures. optB88-vdW is close kin to rev-vdW-DF2, so their agreement shows little. RPBE has no dispersion, so it binds large fragments too weakly, to the slab and to each other. A star marks what is adsorbed. Energies are electronic, with no zero-point energy unless they say so. PET-MAD ran with D3 dispersion. The slab is Rh72, with its lowest 36 atoms held, in a cell of 1.07 nm² by 25 Å, with a dipole correction. Its k-mesh is 2×2 shifted for structures and 3×3 for energies, which are extrapolated from a Gaussian smearing of 0.2 eV. Each energy had a search for lower electronic states. rev-vdW-DF2's also tested for a magnet, and the other methods have spin only where it found one. In a bond or a structure the slab's atoms are marked (s) and the layer's (l), and z is from the slab's highest atom under the layer alone. Atoms count as bonded within 1.22 times the sum of their covalent radii plus 0.1 Å, and hollows of different stacking aren't told apart. Wavenumbers are with the slab held still, so by the reduced mass the stretch of a bond to one of its atoms is too low, by up to about half where that atom is much the lighter. The layer is held still too, so the stretch of a heavy atom's bond to one of its light atoms can be several times too low. The layer's copies are spectators, and whatever the equation names is added to them. Every structure has that same count, which stay whole on the slab but are arranged anew, and its energy is taken against the layer alone, as its own search arranged it, which needn't be the lowest way. What is added can squeeze the spectators into the rest of a small cell, which can cost more than on a wide face at this coverage. Only a metal atom that is added, bare or in a complex, may bond to spectators, and not if one of its ligands is their like. Any other bond to one counts as another species, and so as another step. Whether such a layer would form, or last at a process's temperature, isn't tested here. Each reactant and product is at its lowest found, in a cell of its own with the whole layer.", "the_layer_alone_in_rev-vdW-DF2": {"copies_by_their_bonds": {"N to 3 Rh": 6, "N to 4 Rh": 2, "N to 2 Rh": 2}}, "search": "The learned potential PET-MAD began 18 scans and 40 guesses with the bonds half made, tried tops in 64 further arrangements of the spectators, and refined the lowest. DFT tried 3 of its lowest paths, and a lower one may exist. Moves between sites, of the spectators too, are taken to be faster than the step.", "known_errors": ["Against 15 barriers of small molecules on Ru, Rh, Ir and NiAl, derived from measurements (three are those of functionals that match molecular beams, one of them RPBE), the mean absolute error was 0.41 eV (46% of the mean size) in rev-vdW-DF2, 0.50 (55%) in r²SCAN+rVV10, 0.35 (39%) in optB88-vdW and 0.16 (18%) in RPBE. On average rev-vdW-DF2 put the 7 from the gas 0.56 eV (77%) too low, the 5 splittings on the surface 0.29 eV (31%) too low and the 3 recombinations 0.28 eV (22%) too high. In rev-vdW-DF2, 29 differences between them of over 0.2 eV (0.87 on average) were 58% off, and 86% had the right sign. So rev-vdW-DF2 missed our pass mark (0.2 eV and 25%, with differences under 50% off and 85% right in sign). RPBE met it. Trends between faces are barely tested. No measured case had a halogen, a precursor or a large ligand, or was on Mo or a silicide.", "That check is of clean faces. Among spectators only two values were checked, water's binding among O on Ru and CO's barrier to burning among O on Rh (with 0.44 of a layer, against the measured 0.5), and the mean absolute error was 0.18 eV (20% of the mean size) in rev-vdW-DF2, 0.33 (37%) in r²SCAN+rVV10, 0.18 (21%) in optB88-vdW and 0.27 (30%) in RPBE. These are too few for a pass.", "A lower arrangement may exist. A fragment that is no step's reactant has seldom had such a start.", "Of 161 random states and tops on covered faces, a search twice as long from another seed found one lower by over 0.1 eV for 29 (18%), by 1.12 eV at most, and only a higher one for 25. It found one for 1 of the 2 that had none.", "In 14 random cases with no spin in the narrower cells, VASP's r²SCAN+rVV10 gave the saddles' heights over their two ends within 0.008 eV of this program's on average (1.0% of their mean size), and 0.04 eV at worst."], "outcome": "The top is a saddle that was converged on DFT's forces, with a negative curvature along its mode. DFT relaxations from its two sides gave the structures before and after it. Those could stop at 0.05 eV/Å, so either may be a shelf and no true minimum.", "top_above_the_reactants_eV": {"covered": {"rev-vdW-DF2": 1.73, "r²SCAN+rVV10": 1.91, "optB88-vdW": 1.72, "RPBE": 1.76, "range": "0.19 eV, 11% of their mean size (0.19 eV without RPBE)"}, "clean": {"rev-vdW-DF2": 1.26, "r²SCAN+rVV10": 1.29, "optB88-vdW": 1.35, "RPBE": 1.44}}, "top_above_the_products_eV": {"covered": {"rev-vdW-DF2": 0.87, "optB88-vdW": 0.82}, "clean": {"rev-vdW-DF2": 1.07, "r²SCAN+rVV10": 1.15, "optB88-vdW": 1.11, "RPBE": 1.1}}, "reaction_energy_eV": {"covered": {"optB88-vdW": 0.9, "signs": "agree"}, "clean": {"rev-vdW-DF2": 0.19, "r²SCAN+rVV10": 0.14, "optB88-vdW": 0.25, "RPBE": 0.34}}, "rise_of_the_top_from_the_clean_face_eV": {"rev-vdW-DF2": 1.34, "r²SCAN+rVV10": 1.43, "optB88-vdW": 1.25, "RPBE": 1.36, "range": "0.18 eV, 13% of their mean size (0.18 eV without RPBE)", "signs": "agree"}, "rates": {"about": "By transition-state theory, at kT/h over the highest in free energy of the top and the two sides, with no tunnelling, diffusion or count of equivalent paths. Where two fragments meet, a constant is per site, and is to be multiplied by both coverages. The adsorbate's atoms vibrate harmonically on a rigid slab, with imaginary modes and those under 50 cm⁻¹ raised to that, which understates the entropy of what is loosely bound. They leave out the layer's own vibrations and the entropy of its arrangements.", "°C": [200, 300, 400], "forward": {"rev-vdW-DF2_zero_point_change_to_the_top_eV": -0.22, "rev-vdW-DF2_prefactor_over_the_top_at_300_°C_per_s": "5.4e+12", "log10_rate_constant_per_s": {"rev-vdW-DF2": [-3.4, -0.5, 1.5], "r²SCAN+rVV10": [-5.3, -2.1, 0.2], "optB88-vdW": [-3.3, -0.5, 1.5], "RPBE": [-3.8, -0.8, 1.2], "range": [2.0, 1.6, 1.3], "range_without_RPBE": [2.0, 1.6, 1.3]}}, "backward": {"rev-vdW-DF2_zero_point_change_to_the_top_eV": -0.05, "rev-vdW-DF2_prefactor_over_the_top_at_300_°C_per_s": "5.1e+12", "log10_rate_constant_per_s": {"rev-vdW-DF2": [3.9, 5.5, 6.6], "r²SCAN+rVV10": [2.0, 3.9, 5.3], "optB88-vdW": [4.5, 5.9, 7.0], "RPBE": [4.6, 6.0, 7.0], "range": [2.6, 2.1, 1.7], "range_without_RPBE": [2.5, 2.0, 1.7]}}}, "in_rev-vdW-DF2": {"apart": {"NH2*": "N to 2 Rh", "H*": "H to 2 Rh", "NH*": "N to 2 Rh"}, "along_the_path": {"before": {"eV_against_the_top_on_the_structures_mesh": -1.75, "parting_N1–H2_Å": 1.03, "bonded": "N to 2 Rh"}, "top": {"eV_against_the_top_on_the_structures_mesh": 0.0, "parting_N1–H2_Å": 1.79, "bonded": "N to 2 Rh; H to 1 Rh"}, "after": {"eV_against_the_top_on_the_structures_mesh": -0.5, "parting_N1–H2_Å": 3.36, "bonded": "N to 2 Rh; H to 3 Rh"}}, "at_the_top": {"bonds_to_the_slab_Å": {"N1–Rh(s)": [1.99, 2.0], "H2–Rh(s)": [1.7]}, "own_bonds_Å": {"N1–H3": 1.04}, "bader_charge_e": -0.46, "bader_charges_e": {"H2": 0.09, "H3": 0.32}, "work_function_eV": {"the_layer_alone": 3.76, "with_it": 3.69}, "wavenumbers_cm-1": "687i 359 436 499 650 712 777 1194 3232", "to_the_nearest_spectators_Å": ["H2–N(l) 2.12", "H2–N(l) 2.83", "N1–N(l) 2.89"], "structure_Å": "N1 0.00 0.00 1.00; H2 0.80 1.50 0.42; H3 -0.09 -0.15 2.02; Rh(s) 0.47 -1.65 -0.02; Rh(s) -1.69 0.00 -0.05; Rh(s) 1.96 2.28 -0.56; N(l) 2.60 0.47 -0.06; N(l) 2.86 3.39 0.87; N(l) 1.99 -2.09 1.19"}}, "run_times": ["a search for a fragment's layers with the learned potential PET-MAD (120 atoms): 2,578 s on 16 vCPUs (AMD EPYC).", "anneals by molecular dynamics, and relaxations with a learned potential, and not DFT (92 atoms): 80 s on one shared H100.", "relaxations with a learned potential, and not DFT (92 atoms): 1 s on one shared H100.", "rev-vdW-DF2 relaxation of a slab in our DFT code, 5 runs (92 atoms): 72 to 215 s each on 16 vCPUs (AMD EPYC).", "rev-vdW-DF2 single point on a slab in our DFT code, with a search for lower electronic states, 3 runs (92 to 95 atoms): 44 to 616 s each on 16 vCPUs (AMD EPYC).", "a search for a fragment's poses with the learned potential PET-MAD (75 atoms): 101 s on 16 vCPUs (Intel Xeon).", "a search for a step's saddles with the learned potential PET-MAD, 2 runs (75 to 95 atoms): 1,149 to 2,243 s each on 16 vCPUs (Intel Xeon).", "a search for a fragment's poses among spectators with the learned potential PET-MAD (95 atoms): 230 s on 16 vCPUs (Intel Xeon).", "rev-vdW-DF2 search for a saddle and its ends in our DFT code, with the learned potential PET-MAD choosing the steps (95 atoms): 966 s on 16 vCPUs (AMD EPYC).", "r²SCAN+rVV10 single point on a slab in our DFT code, with a search for lower electronic states, 2 runs (92 to 95 atoms): 240 to 275 s each on 16 vCPUs (AMD EPYC).", "optB88-vdW single point on a slab in our DFT code, with a search for lower electronic states, 2 runs (92 to 95 atoms): 109 to 213 s each on 16 vCPUs (AMD EPYC, Intel Xeon).", "RPBE single point on a slab in our DFT code, with a search for lower electronic states, 2 runs (92 to 95 atoms): 43 to 82 s each on 16 vCPUs (AMD EPYC).", "rev-vdW-DF2 force constants of an adsorbate by finite differences in our DFT code (95 atoms): 259 s on 16 vCPUs (AMD EPYC)."]}